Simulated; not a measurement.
{"formula": "ZnCoCr4O8", "space_group": "F-43m", "property": "band gap and magnetic moments under pressure", "method": {"name": "r²SCAN+U (U = 2.3 eV on Co and 1 eV on Cr), from cells of slightly less and more volume with the shape and atoms relaxed, at 0 K", "program": "dft", "known_error": "In our tests of r²SCAN on nine mostly stiff crystals without moments, the gap's dE/d ln V was on average 1.0 eV from the measured one and its dE/dP 7 meV per GPa, though a soft crystal's error per GPa can be many times that, and those tests say nothing of a magnet's slopes."}, "notes": ["The remaining notes are on the crystal's structure and ground state.", "In our tests on oxides, the gap in r²SCAN with a U missed measured ones by 0.5 eV on average, and was about as often too wide as too narrow.", "r²SCAN+U can choose the wrong magnetic order, or give one to a crystal that really has none."], "caution": "Some of these results are doubtful; see the notes after them.", "values": {"gap_slope_with_pressure_meV_per_GPa": 2.4, "gap_slope_with_log_volume_eV": -0.48, "least_direct_gap_slope_with_log_volume_eV": -0.48, "log_moment_slope_with_log_volume": 0.21, "hydrostatic_bulk_modulus_GPa": 198}, "structure": {"cell": {"a": 8.339}, "sites": [["Zn", "4a", 0, 0, 0], ["Co", "4c", 0.25, 0.25, 0.25], ["Cr", "16e", 0.625, 0.625, 0.625], ["O", "16e", 0.3867, 0.3867, 0.3867], ["O", "16e", 0.8639, 0.8639, 0.8639]], "relaxed_in": "r²SCAN+U (U = 2.3 eV on Co and 1 eV on Cr)", "starting_structure": "a calculated one from the Materials Project"}, "ground_state": {"method": "r²SCAN+U", "program": "dft", "energy_above_hull_meV_per_atom": 1, "band_gap_eV": 2.91, "magnetic_order": "antiferromagnetic", "kind_of_order_is_decided_in_this_method": false}, "notes_on_the_results": {"notes": ["With 2% less and more volume (steps of 0.02 in ln V), and the shape and atoms relaxed, in the same magnetic order, the pressure changes by +4.14 and −3.80 GPa, which is a bulk modulus of 198 GPa.", "The r²SCAN+U gap changes by +8 meV when squeezed and by −11 meV when stretched, so dE/d ln V is −0.48 eV and dE/dP is 2.4 meV per GPa.", "The least direct gap changes by +9 meV when squeezed and by −11 meV when stretched, so its dE/d ln V is −0.48 eV and its dE/dP is 2.4 meV per GPa.", "The integral of the spin density's size, which is 1.07 μB per atom, changes by −0.43% when squeezed and by +0.43% when stretched, so d ln m/d ln V is 0.21.", "A slope of under 1 eV in the volume is within the method's error, so even its sign is unsure.", "The remaining notes are on the crystal's structure and ground state.", "The magnetic order is undecided, since the lowest states are too close to rank with confidence.", "The gap depends on the order: in r²SCAN+U and on the same k-points, another state, with a net moment of 3.0 μB per formula unit, has a gap that is 0.35 eV narrower.", "In its magnetic order, a distortion strains the crystal by up to 0.5% and shifts atoms by up to 0.02 Å, which is averaged out in the structure that is given."]}, "run_times": {"this_property": ["r²SCAN+U relaxation in a fixed cell, 7 runs (28 atoms, 192 k-points, spin-polarised): from 64 s (2 steps) to 2.5 min (4 steps) on 16 vCPUs (AMD EPYC), summing to 12 min.", "r²SCAN+U single point with band energies, 3 runs (28 atoms, 192 k-points, bands at 41 k-points, spin-polarised): 60 to 61 s each on 16 vCPUs (AMD EPYC), summing to 3.0 min.", "Together these used 4.0 vCPU-hours."]}}